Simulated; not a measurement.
{"formula": "Cu2GaAlS4", "space_group": "I-4", "property": "Seebeck coefficient against doping and temperature", "of": {"carriers": "holes"}, "method": {"name": "Boltzmann equation at a constant relaxation time, on HSE06's bands with spin–orbit coupling, as our own script fitted them to its levels and r²SCAN's", "program": "The DFT code and BoltzTraP2 26.3.1"}, "notes": ["BoltzTraP2 interpolated the bands from 225 k-points that symmetry leaves distinct, and misses further points near the edges by about 2 meV.", "Each mass is that of one parabolic band with as many holes and the same conductivity or Seebeck coefficient.", "The values without an axis are for grains of all orientations side by side.", "While one sign of carrier conducts, the coefficient depends on how the relaxation time changes with energy, and not on its length. The second set of values has scattering in proportion to the density of states, which in doped crystals missed measurements by more, nearly always falling short, and sometimes had the wrong sign.", "Doping only moves the Fermi level in the static crystal's bands, which is crude at 10²¹ per cm³. Phonon drag and polarons are left out, and whether the crystal can be so doped or so heated isn't calculated.", "The remaining notes are on the crystal's structure and ground state.", "r²SCAN puts Cu's and Ag's filled d levels too high, so such a compound's gap is typically 0.6 to 1.1 eV too narrow, and can close."], "caution": "Some of these results are doubtful; see the notes after them.", "values": {"net_doping_per_cm3": [1e+18, 1e+19, 1e+20, 1e+21], "seebeck_coefficient_microvolt_per_K": {"300 K": [534, 342, 183, 84], "600 K": [688, 490, 302, 146], "900 K": [762, 564, 369, 190]}, "seebeck_coefficient_with_scattering_by_density_of_states_microvolt_per_K": {"300 K": [419, 229, 85, 33], "600 K": [559, 362, 182, 65], "900 K": [644, 446, 255, 101]}, "seebeck_coefficient_by_axis_microvolt_per_K": {"a": {"300 K": [549, 355, 188, 84], "600 K": [692, 495, 304, 146], "900 K": [763, 565, 370, 189]}, "c": {"300 K": [513, 322, 173, 84], "600 K": [680, 483, 297, 147], "900 K": [760, 562, 368, 191]}}, "conductivity_over_relaxation_time_1e18_per_ohm_m_s": {"300 K": [0.028, 0.27, 2.5, 23], "600 K": [0.024, 0.24, 2.3, 21], "900 K": [0.021, 0.21, 2.0, 19]}, "conductivity_over_relaxation_time_by_axis_1e18_per_ohm_m_s": {"a": {"300 K": [0.025, 0.24, 2.4, 22], "600 K": [0.023, 0.23, 2.2, 21], "900 K": [0.02, 0.2, 2.0, 18]}, "c": {"300 K": [0.034, 0.33, 2.8, 24], "600 K": [0.026, 0.26, 2.5, 22], "900 K": [0.022, 0.22, 2.2, 20]}}, "fermi_level_below_the_valence_band_top_eV": {"300 K": [-0.08, -0.02, 0.05, 0.19], "600 K": [-0.25, -0.13, -0.01, 0.16], "900 K": [-0.45, -0.27, -0.09, 0.12]}, "conductivity_mass_in_electron_masses": {"300 K": [1.0, 1.0, 1.1, 1.2], "600 K": [1.2, 1.2, 1.2, 1.3], "900 K": [1.4, 1.4, 1.4, 1.5]}, "seebeck_mass_in_electron_masses": {"300 K": [1.4, 1.4, 1.8, 2.9], "600 K": [2.2, 2.3, 2.4, 2.9], "900 K": [2.7, 2.7, 2.7, 2.9]}, "highest_power_factor_over_relaxation_time_1e10_W_per_m_K2_s": {"300 K": 16, "600 K": 45, "900 K": 68}, "doping_at_that_power_factor_per_cm3": {"300 K": 1e+21, "600 K": 1e+21, "900 K": 1e+21}, "seebeck_coefficient_at_that_power_factor_microvolt_per_K": {"300 K": 84, "600 K": 146, "900 K": 190}, "with_a_coefficient_of_at_least_100_microvolt_per_K": {"highest_power_factor_over_relaxation_time_1e10_W_per_m_K2_s": {"300 K": 15}, "doping_at_that_power_factor_per_cm3": {"300 K": 6e+20}, "seebeck_coefficient_at_that_power_factor_microvolt_per_K": {"300 K": 101}}, "gap_of_these_bands_eV": 2.6}, "structure": {"cell": {"a": 5.308, "c": 10.49}, "sites": [["Cu", "2a", 0, 0, 0], ["Cu", "2c", 0, 0.5, 0.25], ["Ga", "2b", 0, 0, 0.5], ["Al", "2d", 0, 0.5, 0.75], ["S", "8g", 0.2466, 0.2521, 0.626]], "relaxed_in": "r²SCAN", "starting_structure": "a calculated one from the Materials Project"}, "ground_state": {"method": "r²SCAN", "program": "dft", "energy_above_hull_meV_per_atom": 1, "magnetic_order": "none"}, "notes_on_the_results": {"notes": ["The bands are r²SCAN's, corrected by a fit to HSE06's own levels at 53 k-points. Near the edges the fit misses a point that is left out of it by about 3 meV, on average.", "The bands have a gap of 2.60 eV, against a gap of 1.70 eV in r²SCAN with spin–orbit coupling.", "Within 0.3 eV of their top, the valence bands have maxima at Γ (one valley), at Γ (one valley, 0.12 eV lower) and at Γ (one valley, 0.14 eV lower).", "The highest power factor is sought among the dopings of 10¹⁷ to 10²¹ per cm³ that give the coefficient the carriers' own sign, and leave the Fermi level within 0.5 eV of the gap. At 300, 600 and 900 K it is still rising at one of those limits. At 300 K its coefficient is under 100 μV/K in size, so the carriers' own conduction of heat would leave a poor thermoelectric."], "on_the_method": {"known_error": "In our only tests with gaps over 1 eV in r²SCAN, on three oxides and TiCoSb, whose gaps reach 2.2 eV, it fell short of all 14 measured coefficients, typically by a third."}}, "run_times": {"this_property": ["r²SCAN+SOC single point with band energies, 4 runs (8 atoms, 75 k-points): from 11 s (bands at 37 k-points) to 23 s (bands at 72 k-points) on 16 vCPUs (AMD EPYC), summing to 70 s.", "r²SCAN+SOC single point with band energies, 2 runs (8 atoms, 75 k-points): 24 s (bands at 8 k-points) and 32 s (bands at 9 k-points) on 4 vCPUs.", "Gaussian-process model of a hybrid's correction to the bands, 3 runs: 1 to 2 s each on 4 vCPUs (AMD EPYC), summing to 4 s.", "HSE06+SOC single point with band energies, 2 runs (8 atoms, 32 k-points, light settings): 2.3 min (bands at 20 k-points) and 3.0 min (bands at 25 k-points) on 16 vCPUs (AMD EPYC).", "BoltzTraP2, band interpolation and Boltzmann transport (8 atoms, 14 bands, 225 irreducible k-points): 6 s on 4 vCPUs (AMD EPYC).", "BoltzTraP2, band interpolation and search for valleys (8 atoms, 14 bands, 225 irreducible k-points): 3 s on 4 vCPUs (AMD EPYC).", "Together these used 1.8 vCPU-hours."]}}